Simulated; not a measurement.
{"formula": "Mg8Sb", "space_group": "I4/mmm", "property": "electric field gradients and quadrupole couplings", "method": {"name": "r²SCAN", "program": "dft", "known_error": "In our tests on 74 crystals, 83 quadrupole couplings of various elements lay typically 10% from the measured ones, and within 25% four times in five, though small ones can be far off."}, "notes": ["The gradients are for atoms at rest. Vzz is the tensor's principal value of largest size. A coupling is the size of eQVzz/h, for the isotope's tabulated quadrupole moment Q (Stone, IAEA, INDC(NDS)-0833, 2021). A site's number counts its element's sites in the structure's order.", "Spin–orbit coupling is left out, which can move the gradients at and beside Sb. In our tests it moved some heavy elements' by next to nothing, and Bi's in Bi₂Se₃ by over half."], "caution": "Some of these results are doubtful; see the notes after them.", "structure": {"cell": {"a": 9.707, "c": 4.344}, "sites": [["Mg", "8h", 0.332, 0.332, 0], ["Mg", "8i", 0.335, 0, 0], ["Sb", "2a", 0, 0, 0]], "relaxed_in": "r²SCAN", "starting_structure": "a calculated one from the Alexandria database"}, "values": {"sites": {"Mg1": {"Vzz_1e21_V_per_m2": -0.42, "asymmetry": 0.44, "isotope": "25Mg", "quadrupole_coupling_size_MHz": 2.0, "highest_NQR_line_MHz": 0.579}, "Mg2": {"Vzz_1e21_V_per_m2": 0.39, "asymmetry": 0.5, "isotope": "25Mg", "quadrupole_coupling_size_MHz": 1.89, "highest_NQR_line_MHz": 0.542}, "Sb": {"Vzz_1e21_V_per_m2": -6.76, "asymmetry": 0.0, "Vzz_axis": "along c", "isotope": "121Sb", "quadrupole_coupling_size_MHz": 88.7, "highest_NQR_line_MHz": 26.6}}}, "ground_state": {"method": "r²SCAN", "program": "dft", "energy_above_hull_meV_per_atom": 90, "magnetic_order": "none"}, "notes_on_the_results": {"notes": ["By Löwdin's projections, Sb's p orbital along the axis of Vzz holds 1.60 electrons, and the two across it 1.55 each on average. These counts move charge from anions to cations, so they compare only between sites with like neighbours, and to about 0.03 electron. In our tests an imbalance of under 0.2 electron followed the gradient poorly.", "At Mg1 and Mg2, a coarser mesh of k-points may change the gradient by up to a quarter, or by 0.04 × 10²¹ V/m² where it is small."]}, "run_times": {"this_property": ["r²SCAN single point with electric field gradients (9 atoms, 2,187 k-points): 10 s on 16 vCPUs (AMD EPYC).", "r²SCAN single point with electric field gradients (9 atoms, 1,029 k-points): 17 s on 4 vCPUs (AMD EPYC).", "r²SCAN single point (9 atoms, 648 k-points): 21 s on 4 vCPUs (AMD EPYC).", "Together these used 5.2 vCPU-minutes."]}}